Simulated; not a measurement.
{"material": "Ca on ZnS(110)", "family": "semiconductors under one contact", "design": {"semiconductor": "ZnS", "face": "(110)", "contact": "Ca"}, "name": "Ca on ZnS(110)", "semiconductor": "ZnS", "semiconductor_face": "(110)", "contact": "Ca", "contact_structure": "fcc", "contact_space_group": "Fm-3m", "spin": "none, so any magnetic order is left out", "terminating_element": null, "segregated_element": null, "method": "Periodic cells of alternating semiconductor and contact, each with two interfaces and its own orientation of the contact, which takes the strain. The learned potential PET-MAD chose each cell's endings and arrangement. Our DFT code then relaxed all but the semiconductor's middle in r²SCAN (PAW, 480 eV). A barrier joins r²SCAN's Fermi level to the bulk's HSE06 band edges through the electrostatic potential in that middle, with spin–orbit coupling in the valence edge. It and the interface energy are means of the cell's two interfaces. The interface energy is against the bulk semiconductor and the strained contact, whose strain energy is the learned potential's, at the chemical potentials given, which are in the middle of any range that is left free, and against the pure element for any added atoms. That with no reservoir has each cell at the potentials that favour it least, of those that the two crystals allow. A relaxation has settled once its forces are under 0.12 eV/Å and the next step promises under 0.03 eV, or once they are under 0.35 eV/Å and two steps have gained under 0.03 eV.", "check_against_measurements": {"summary": "The calculated electron barriers were compared with 84 published values, for cleanly laid metals and a few silicides on 16 semiconductors, and their difference between two semiconductors under one contact was 0.42 eV off (root mean square), or 0.38 eV without two partly finished cases. Diamond, SiC, GaN and ZnO were then set aside, as their barriers had been 0.6 to 1.2 eV off in separate checks of changing the contact, and on the other eleven it was 0.30 eV off, against 0.58 eV for predicting none, with barriers that were 0.16 eV too low on average, and nearly 0.4 eV on ZnS, ZnTe and CdTe. The difference between two contacts on one III–V crystal was worse than predicting none, and so was that between two nitrides or other such compounds on Si or Ge. On Ge, counting a later comparison, six of the seven contacts that were calculated under 0.35 eV measure 0.49 to 0.60. The ordered alloys, InAs, GaSb, AlSb, AlP, BP, BAs, BeTe, CdSe, the polar faces of CdS, compound contacts on any of these but Si and Ge, hole barriers, interface energies and the effect of changing the face are unchecked.", "properties": {"electron barrier": {"bar": "missed, with an error in a change of 0.42 eV, against a bar of 0.40 and 1.50 for predicting no change, once two partly finished cases are counted", "least_change_taken_as_resolved": "0.45 eV"}}, "failed": {"a barrier's change between two contacts on one III–V crystal": "an error in a change of 0.22 eV, against a bar of 0.40 and 0.17 for predicting no change", "a barrier's change between two nitrides or other such compounds on Si or Ge": "an error in a change of 0.36 eV, against a bar of 0.40 and 0.26 for predicting no change"}}, "notes": ["every interface is clean and at 0 K; the search lets the outer 3 to 4 Å of each crystal mix, which for a reactive metal can take up most or all of the contact, as that may be only 11 Å thick", "the search is short and can miss the lowest arrangement, and the barriers have no image lowering or band bending", "the k-mesh is shifted to leave out the zone's centre, so states at a band's very edge aren't sampled; a negative barrier means that the Fermi level lies in the band, and its size is rough", "VASP supplied the band edges' small steps from the k-mesh to the true extrema, and the spin–orbit shift"], "caution": "Some of these results are doubtful; see the notes after them.", "electron_barrier_eV": 0.72, "hole_barrier_eV": 2.63, "hse06_band_gap_eV": 3.36, "interface_energy_J_per_m2": -5.7, "interface_energy_with_no_reservoir_J_per_m2": -4.36, "values_are": "means over the cells", "cells_without_a_result": 0, "barrier_standard_error_eV": 0.58, "barrier_standard_error_is": "from the difference between a cell's two interfaces", "chemical_potentials_against_the_elements_eV": {"Zn": -0.98, "S": -0.98, "Ca": 0.0}, "cells": [{"contact_face": "(110)", "contact_strains_percent": [-3.2, -3.2], "area_angstrom2": 41.1, "formula": "Ca14S30Zn23", "electron_barrier_eV": 0.72, "hole_barrier_eV": 2.63, "interface_energy_J_per_m2": -5.7, "rough_electron_barriers_at_the_semiconductors_upper_and_lower_faces_from_the_field_in_its_middle_eV": [1.3, 0.15], "depth_of_the_deepest_atom_whose_bonding_differs_from_the_bulks_angstrom": 5.6, "k_mesh": [4, 4, 1], "largest_force_eV_per_angstrom": 0.054, "relaxation_settled": true, "thickest_mixed_layer_angstrom": 6.5, "contact_atoms": 14, "contact_atoms_over_3.6_angstrom_from_the_semiconductors": 0, "structure_from_the_learned_potential": {"lattice_angstrom": [[3.81, 5.388, 0.0], [-3.81, 5.388, 0.0], [0.151, -4.17, 35.39]], "species": ["S", "S", "Ca", "Ca", "S", "S", "Ca", "Ca", "S", "S", "Zn", "Zn", "Zn", "Zn", "S", "S", "S", "S", "Zn", "Zn", "S", "S", "Zn", "Zn", "S", "S", "Zn", "Zn", "S", "S", "Zn", "Zn", "S", "S", "Zn", "Zn", "S", "S", "Zn", "Zn", "S", "S", "Zn", "Zn", "S", "S", "Zn", "Zn", "Ca", "Zn", "Zn", "S", "Ca", "S", "S", "S", "Ca", "Ca", "Ca", "Ca", "S", "S", "Zn", "Ca", "Ca", "Ca", "Ca"], "cartesian_positions_angstrom": [[1.897, 7.357, -13.786], [-1.902, 7.357, -13.766], [-1.907, 4.667, -13.708], [1.909, 4.66, -13.712], [0.0, 10.014, -11.734], [0.002, 4.626, -11.735], [-0.0, 7.353, -11.668], [-0.002, 1.965, -11.671], [-1.904, 6.814, -9.584], [1.906, 6.813, -9.584], [0.002, 10.734, -9.464], [0.0, 5.344, -9.465], [1.906, 8.069, -7.627], [-1.904, 8.069, -7.627], [0.001, 9.419, -7.616], [0.001, 4.03, -7.616], [-1.904, 6.737, -5.734], [1.906, 6.736, -5.734], [-3.808, 5.394, -5.688], [0.001, 5.394, -5.689], [0.0, 9.429, -3.81], [0.0, 4.041, -3.81], [1.905, 2.694, -3.81], [1.905, 8.082, -3.81], [-1.905, 6.735, -1.905], [1.905, 6.735, -1.905], [0.0, 0.0, -1.905], [0.0, 5.388, -1.905], [0.0, 9.429, 0.0], [0.0, 4.041, 0.0], [-1.905, 8.082, 0.0], [-1.905, 2.694, 0.0], [-1.905, 6.735, 1.905], [1.905, 6.735, 1.905], [-3.81, 5.388, 1.905], [0.0, 5.388, 1.905], [0.0, 9.429, 3.81], [0.0, 4.041, 3.81], [1.905, 2.694, 3.81], [-1.905, 2.694, 3.81], [-1.897, 6.739, 5.684], [1.89, 6.818, 5.844], [-3.849, 5.485, 5.591], [0.036, 5.422, 5.688], [-0.097, 9.547, 7.488], [0.094, 4.167, 7.788], [-2.012, 3.674, 8.586], [-1.827, 7.941, 7.678], [2.068, 5.987, 8.612], [-1.673, 6.502, 9.564], [1.163, 8.214, 10.754], [-3.626, 5.825, 10.898], [0.367, 3.245, 10.75], [0.243, 6.008, 10.979], [-1.669, 3.18, 12.89], [-1.762, 8.565, 13.043], [2.167, 5.833, 12.995], [-1.728, 5.899, 12.969], [0.127, 3.173, 15.008], [0.237, 8.553, 14.926], [-3.6, 5.859, 15.143], [0.201, 5.868, 15.121], [2.019, 8.56, 17.42], [2.11, 5.68, 17.198], [-1.68, 6.055, 17.203], [0.153, 3.146, 19.536], [0.154, 8.613, 19.573]]}, "structure_relaxed_in_r2scan": {"lattice_angstrom": [[3.81, 5.388, 0.0], [-3.81, 5.388, 0.0], [0.15, -4.18, 35.428]], "species": ["S", "S", "Ca", "Ca", "S", "S", "Ca", "Ca", "S", "S", "Zn", "Zn", "Zn", "Zn", "S", "S", "S", "S", "Zn", "Zn", "S", "S", "Zn", "Zn", "S", "S", "Zn", "Zn", "S", "S", "Zn", "Zn", "S", "S", "Zn", "Zn", "S", "S", "Zn", "Zn", "S", "S", "Zn", "Zn", "S", "S", "Zn", "Zn", "Ca", "Zn", "Zn", "S", "Ca", "S", "S", "S", "Ca", "Ca", "Ca", "Ca", "S", "S", "Zn", "Ca", "Ca", "Ca", "Ca"], "cartesian_positions_angstrom": [[1.902, 7.359, -13.773], [-1.9, 7.358, -13.731], [-1.898, 4.677, -13.723], [1.9, 4.656, -13.723], [0.001, 10.028, -11.725], [0.002, 4.639, -11.72], [0.002, 7.37, -11.69], [-0.0, 1.981, -11.691], [-1.904, 6.79, -9.555], [1.906, 6.79, -9.558], [0.003, 10.716, -9.48], [0.0, 5.328, -9.478], [1.906, 8.061, -7.638], [-1.904, 8.061, -7.636], [0.001, 9.417, -7.608], [0.001, 4.028, -7.606], [-1.904, 6.738, -5.719], [1.906, 6.738, -5.72], [-3.809, 5.394, -5.701], [0.001, 5.394, -5.7], [0.0, 9.429, -3.81], [0.0, 4.041, -3.81], [1.905, 2.694, -3.81], [1.905, 8.082, -3.81], [-1.905, 6.735, -1.905], [1.905, 6.735, -1.905], [0.0, 0.0, -1.905], [0.0, 5.388, -1.905], [0.0, 9.429, 0.0], [0.0, 4.041, 0.0], [-1.905, 8.082, 0.0], [-1.905, 2.694, 0.0], [-1.905, 6.735, 1.905], [1.905, 6.735, 1.905], [-3.81, 5.388, 1.905], [0.0, 5.388, 1.905], [0.0, 9.429, 3.81], [0.0, 4.041, 3.81], [1.905, 2.694, 3.81], [-1.905, 2.694, 3.81], [-1.896, 6.732, 5.67], [1.89, 6.812, 5.816], [-3.848, 5.478, 5.609], [0.035, 5.408, 5.714], [-0.098, 9.534, 7.484], [0.101, 4.147, 7.775], [-2.015, 3.73, 8.624], [-1.819, 7.92, 7.7], [2.065, 5.98, 8.615], [-1.67, 6.475, 9.576], [1.142, 8.232, 10.77], [-3.631, 5.868, 10.845], [0.344, 3.261, 10.802], [0.235, 6.024, 10.951], [-1.671, 3.196, 12.863], [-1.74, 8.581, 12.988], [2.16, 5.855, 13.015], [-1.729, 5.911, 12.982], [0.152, 3.186, 15.01], [0.235, 8.564, 14.942], [-3.594, 5.873, 15.1], [0.203, 5.878, 15.087], [2.03, 8.566, 17.381], [2.122, 5.686, 17.175], [-1.688, 6.061, 17.178], [0.139, 3.222, 19.57], [0.165, 8.526, 19.596]]}}], "notes_on_the_results": {"notes": ["in cell 1 the two interfaces together are rich in the semiconductor's anions, as the search could choose among a face's endings and add atoms; a real contact with fewer to draw on could have another barrier", "in cell 1 none of the contact's atoms is clear of the semiconductor's, so the Fermi level is the reacted layer's, which needn't be a metal", "at electron barriers under 0.21 eV the Fermi level is inside r²SCAN's own conduction band, whose electrons may hold the barrier up", "in its cell the two crystals have mixed, so the interface isn't abrupt: the barrier there is that of the mixed layer found, and not of the contact's own crystal and face, and the interface energy includes the heat of that reaction, as far as this thin cell and short search let it go", "the search could add or remove atoms at the chemical potentials given, as if from a reservoir, and the interface energy includes what that gained; had the two crystals been their only source, with pure elements left over, the same cells would give −4.36 J/m², or less if those elements reacted in turn", "the calculated gap is 0.2 to 0.4 eV narrower than the measured one"]}, "run_times": ["structure search with the learned potential PET-MAD, 4 runs (67 to 104 atoms): 293 to 580 s each on 16 vCPUs (AMD EPYC).", "r²SCAN relaxation in our DFT code (67 atoms): 51 s on 16 vCPUs (Intel Xeon).", "r²SCAN single point in our DFT code (67 atoms): 185 s on 16 vCPUs (Intel Xeon)."]}